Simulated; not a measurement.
{"material": "amorphous Al₅₄Si₄₆ oxynitride with 14% N", "family": "silicate glasses and oxynitrides", "design": {"base": "Si", "second": "Al", "second_percent": 54, "third": null, "third_percent": 0, "fourth": null, "fourth_percent": 0, "nitrogen": 14}, "nominal_atomic_percent": {"Al": 20.64, "N": 8.65, "O": 53.14, "Si": 17.58}, "method": "One cell of this glass, which learned potentials quenched from the melt and DFT then relaxed. One cell's values scatter about the glass's. Springs kept the hot anions from pairing. So fast a quench leaves more disorder than a real glass has, and the composition may really crystallise or unmix. VASP then calculated the cells in r²SCAN+rVV10 at one k-point, without spin. A cell counts as relaxed if no force is over 0.15 eV/Å. A learned potential proposes how the ions follow a strain or a field, and directions in which it slides are pinned. That can leave one cell's modulus a fifth too high. The moduli are Voigt's averages, an upper bound. Neighbours are counted within 1.32 times the cation's usual distance to its three nearest anions, and their means are over the cations. The mean bond length averages each kind of bond's median. The formation energy is from the elements' crystals and molecules, whose runs had their own cutoff and k-meshes, with no correction. The electrons' responses are plain r²SCAN's. The spectrum is of independent electrons on a finer mesh, with the empty bands raised by HSE06's shift. Tauc's line is fitted where α is 30,000 to 200,000 per cm, and no gap is given where it ends well below the cells' lowest transitions. The index is at 633 nm, from ε∞ in a finite field, with that spectrum's dispersion.", "check_against_measurements": {"summary": "Against measurements on dense films and bulk glasses of oxides and oxynitrides, this method's mean error, and its root-mean-square error in a change, were: density 1% low and 5% (45 cases); Young's modulus 18% low and 21% (29 cases); index 1% high and 3% (34 cases); dielectric constant κ 3% low and 37% (76 cases); Tauc gap 13% low and 23% (31 cases, and 1 with no value). Over amorphous materials of all sorts, they were 1% high and 2% for 50 bond lengths, and 1% high and 13% for 53 coordination numbers. No formation energy or thermal conductivity was compared.", "properties": {"density": {"bar": "met", "least_change_taken_as_resolved": "12%"}, "Young's modulus": {"bar": "missed, with an error in a change of 21% (23% among films), against a bar of 11% and 64% for predicting no change", "least_change_taken_as_resolved": "26%"}, "refractive index": {"bar": "missed, with an error in a change of 4.1% among films, against a bar of 3.5% and 19% for predicting no change", "least_change_taken_as_resolved": "7%"}, "dielectric constant κ": {"bar": "missed, with an error in a change of 37% (45% among films), against a bar of 15% and 90% for predicting no change", "least_change_taken_as_resolved": "57%"}, "Tauc gap": {"bar": "missed, with an error in a change of 23%, against a bar of 9% and 39% for predicting no change", "least_change_taken_as_resolved": "26%"}, "mean bond length": {"bar": "missed, with an error in a change of 2.7% among films, against a bar of 2% and 22% for predicting no change", "least_change_taken_as_resolved": "4%"}, "mean coordination number": {"bar": "missed, with an error in a change of 13% (15% among films), against a bar of 10% and 69% for predicting no change", "least_change_taken_as_resolved": "17%"}}}, "atoms_in_the_cell": {"Al": 21, "N": 9, "O": 54, "Si": 18}, "density_g_per_cm3": 2.928, "youngs_modulus_gpa": 116.653, "mean_coordination": 4.231, "mean_bond_length_angstrom": 1.747, "formation_energy_ev_per_atom": -2.761, "static_dielectric_constant": 7.839, "refractive_index": 1.683, "tauc_gap_ev": 5.658, "bulk_modulus_gpa": 90.107, "shear_modulus_gpa": 45.418, "electronic_dielectric_constant": 2.786, "hse06_gap_between_levels_at_gamma_ev": 4.516, "failures": [], "structure_from_the_learned_potential": {"cubic_cell_side_angstrom": 10.537, "positions_angstrom": {"Al": [[6.473, 7.022, 9.249], [6.496, 9.835, 2.703], [0.345, 6.029, 3.987], [3.948, 3.404, 0.103], [3.446, 6.297, 10.124], [6.404, 4.894, 1.37], [8.508, 0.475, 0.592], [9.83, 9.884, 3.189], [5.834, 9.648, 0.097], [8.69, 3.05, 7.547], [5.971, 9.482, 7.731], [8.856, 5.27, 9.141], [6.82, 1.483, 4.44], [2.302, 3.916, 5.475], [0.351, 10.475, 8.86], [9.11, 5.964, 1.844], [4.021, 7.172, 7.613], [4.992, 5.57, 4.422], [1.813, 0.649, 4.623], [10.327, 8.624, 0.45], [3.435, 10.338, 6.846]], "N": [[2.757, 0.033, 3.185], [6.73, 5.666, 5.022], [9.702, 9.145, 5.085], [2.935, 3.966, 1.611], [5.736, 3.337, 0.642], [0.526, 9.246, 2.046], [4.11, 1.682, 10.114], [5.711, 0.047, 4.106], [9.358, 2.005, 1.023]], "O": [[6.468, 6.735, 7.522], [7.396, 5.765, 10.028], [8.324, 4.365, 1.608], [2.422, 0.11, 8.339], [4.168, 5.618, 6.755], [3.472, 0.909, 5.423], [1.222, 7.383, 4.524], [9.73, 3.254, 3.493], [2.45, 6.869, 8.47], [8.2, 0.778, 5.232], [4.384, 8.779, 7.013], [5.851, 8.531, 1.603], [4.737, 7.023, 9.209], [0.674, 4.692, 5.109], [4.705, 6.241, 1.014], [9.743, 2.752, 6.187], [7.418, 2.215, 2.959], [2.601, 3.62, 7.11], [6.016, 2.498, 5.586], [9.453, 7.176, 0.726], [5.208, 0.572, 7.41], [7.401, 8.203, 4.169], [0.478, 5.402, 2.352], [3.22, 8.343, 1.704], [0.487, 1.603, 9.411], [5.503, 0.381, 1.484], [4.665, 7.088, 3.601], [6.935, 0.725, 10.278], [8.174, 4.791, 7.421], [3.625, 4.622, 9.354], [10.303, 6.147, 8.819], [0.735, 8.613, 9.409], [3.473, 4.522, 4.333], [2.215, 10.41, 0.426], [7.328, 9.269, 6.669], [0.638, 3.9, 0.282], [6.699, 8.779, 9.303], [1.498, 2.479, 4.811], [4.257, 2.211, 3.299], [10.151, 0.206, 7.227], [9.532, 10.021, 10.146], [0.56, 7.781, 7.001], [5.145, 3.298, 7.825], [7.399, 1.973, 7.767], [1.795, 9.72, 5.778], [9.158, 6.302, 3.663], [8.261, 10.098, 2.221], [8.631, 7.007, 6.163], [0.006, 0.698, 4.339], [7.184, 6.342, 2.271], [5.397, 4.557, 2.944], [9.284, 3.514, 9.192], [1.939, 6.2, 0.415], [4.397, 9.654, 9.679]], "Si": [[3.9, 4.292, 7.745], [5.932, 2.057, 7.126], [1.542, 4.87, 1.208], [10.274, 2.678, 10.291], [0.752, 8.471, 5.594], [8.187, 8.479, 5.622], [8.68, 2.902, 2.28], [0.86, 7.26, 8.489], [9.607, 0.294, 5.731], [3.991, 3.715, 2.89], [7.432, 5.953, 6.53], [7.521, 6.586, 3.829], [3.266, 0.269, 9.789], [4.187, 0.677, 3.871], [2.189, 9.644, 1.897], [4.571, 7.515, 2.051], [5.656, 1.676, 0.406], [10.517, 3.156, 4.858]]}}, "structure_relaxed_by_dft": {"cubic_cell_side_angstrom": 10.536, "positions_angstrom": {"Al": [[6.462, 7.013, 9.247], [6.507, 9.811, 2.723], [0.346, 6.037, 3.989], [3.941, 3.395, 0.1], [3.443, 6.293, 10.12], [6.408, 4.906, 1.35], [8.51, 0.475, 0.597], [9.833, 9.886, 3.192], [5.845, 9.643, 0.099], [8.698, 3.044, 7.544], [5.958, 9.491, 7.742], [8.844, 5.259, 9.135], [6.82, 1.487, 4.44], [2.307, 3.921, 5.473], [0.359, 10.479, 8.861], [9.111, 5.969, 1.843], [4.007, 7.173, 7.61], [4.999, 5.564, 4.412], [1.818, 0.655, 4.623], [10.331, 8.631, 0.451], [3.426, 10.34, 6.843]], "N": [[2.767, 0.041, 3.182], [6.734, 5.66, 5.01], [9.695, 9.149, 5.094], [2.928, 3.953, 1.609], [5.729, 3.339, 0.641], [0.528, 9.243, 2.053], [4.109, 1.674, 10.119], [5.716, 0.048, 4.112], [9.367, 2.006, 1.03]], "O": [[6.463, 6.719, 7.525], [7.379, 5.75, 10.03], [8.327, 4.37, 1.608], [2.415, 0.105, 8.34], [4.148, 5.611, 6.762], [3.473, 0.911, 5.425], [1.224, 7.394, 4.528], [9.732, 3.262, 3.493], [2.438, 6.861, 8.469], [8.201, 0.788, 5.228], [4.372, 8.783, 7.019], [5.857, 8.526, 1.604], [4.727, 7.021, 9.202], [0.679, 4.695, 5.108], [4.715, 6.238, 1.004], [9.754, 2.746, 6.188], [7.413, 2.229, 2.964], [2.601, 3.592, 7.109], [6.021, 2.502, 5.591], [9.452, 7.186, 0.726], [5.2, 0.581, 7.418], [7.397, 8.218, 4.155], [0.479, 5.405, 2.359], [3.227, 8.347, 1.702], [0.5, 1.607, 9.418], [5.51, 0.367, 1.484], [4.668, 7.086, 3.596], [6.941, 0.724, 10.28], [8.179, 4.78, 7.412], [3.61, 4.616, 9.358], [10.291, 6.137, 8.82], [0.734, 8.611, 9.41], [3.481, 4.517, 4.33], [2.213, 10.391, 0.421], [7.309, 9.274, 6.671], [0.628, 3.921, 0.275], [6.701, 8.769, 9.301], [1.505, 2.482, 4.802], [4.28, 2.214, 3.298], [10.15, 0.208, 7.233], [9.541, 10.03, 10.149], [0.552, 7.779, 7.004], [5.153, 3.302, 7.833], [7.407, 1.964, 7.771], [1.789, 9.73, 5.781], [9.161, 6.312, 3.661], [8.266, 10.103, 2.231], [8.619, 7.011, 6.161], [0.012, 0.694, 4.335], [7.19, 6.346, 2.263], [5.399, 4.568, 2.925], [9.281, 3.508, 9.191], [1.945, 6.208, 0.426], [4.411, 9.658, 9.671]], "Si": [[3.893, 4.281, 7.751], [5.937, 2.056, 7.132], [1.543, 4.872, 1.211], [10.275, 2.685, 10.291], [0.744, 8.479, 5.601], [8.177, 8.488, 5.624], [8.68, 2.907, 2.279], [0.847, 7.255, 8.493], [9.607, 0.301, 5.735], [3.999, 3.714, 2.88], [7.427, 5.944, 6.522], [7.52, 6.591, 3.824], [3.265, 0.263, 9.787], [4.195, 0.68, 3.871], [2.186, 9.644, 1.903], [4.572, 7.512, 2.045], [5.654, 1.676, 0.414], [10.521, 3.157, 4.854]]}}, "run_times": ["melt and quench on the learned potential PET-MAD-S 1.6 (with VASP's single points, to correct its pressure), 6 runs (97 to 102 atoms): 3,414 to 7,618 s each on 4 vCPUs (AMD EPYC, Intel Xeon).", "r²SCAN+rVV10 relaxation in VASP, 6 runs (97 to 102 atoms): 201 to 536 s each on 16 vCPUs (AMD EPYC, Intel Xeon).", "r²SCAN response to a field in VASP, 4 runs (97 to 102 atoms): 532 to 1,075 s each on 16 vCPUs (AMD EPYC, Intel Xeon).", "r²SCAN+rVV10 force constants in VASP, 4 runs (97 to 102 atoms): 427 to 621 s each on 16 vCPUs (AMD EPYC, Intel Xeon).", "r²SCAN+rVV10 elastic constants in VASP, 6 runs (97 to 102 atoms): 605 to 947 s each on 16 vCPUs (AMD EPYC, Intel Xeon).", "HSE06 levels in VASP, 4 runs (97 to 102 atoms): 84 to 169 s each on 16 vCPUs (AMD EPYC).", "r²SCAN optical spectrum in VASP, 4 runs (97 to 102 atoms): 330 to 715 s each on 16 vCPUs (AMD EPYC, Intel Xeon)."]}